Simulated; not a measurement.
{"formula": "C8H6N4O8", "space_group": "P2_1/c", "property": "Bader charges", "method": {"name": "r²SCAN+rVV10, with Bader's analysis of the density", "program": "our DFT code", "known_error": "In our tests on over 100 crystals, our DFT code's and VASP's mean charges of an element differed by 0.01 e in the median, and by about 0.3 e at most, in perchlorates, where our DFT code's match a calculation with all the electrons."}, "notes": ["Sites are numbered by element in the order of the structure's list, and are given only where an element's atoms differ by 0.05 e or more.", "A Bader charge is not an oxidation state: in a salt it's usually smaller, and in an alloy it also counts how the atoms share the space.", "Our own script averages the atoms' charges, and gives any maximum of the density on a bond between two like atoms of a non-metal or metalloid to those atoms.", "The remaining notes are on the crystal's structure and ground state.", "In a crystal of molecules, the gap in r²SCAN+rVV10 was typically 35 to 45% narrower than by G₀W₀ in our tests."], "caution": "The crystal's structure or ground state is in some doubt; see the notes after the results.", "structure": {"cell": {"a": 5.778, "b": 5.453, "c": 17.647, "beta": 101.05}, "sites": [["C", "4e", 0.0221, 0.1876, 0.1365], ["C", "4e", 0.1751, 0.1739, 0.5934], ["C", "4e", 0.3533, 0.241, 0.5578], ["C", "4e", 0.4109, 0.0208, 0.5231], ["H", "4e", 0.0447, -0.009, 0.1305], ["H", "4e", 0.1624, 0.7364, 0.3836], ["H", "4e", 0.4251, 0.0774, 0.0559], ["O", "4e", 0.0597, 0.245, 0.7172], ["O", "4e", 0.1285, 0.5675, 0.0821], ["O", "4e", 0.2825, 0.1953, 0.3299], ["O", "4e", 0.3786, 0.0113, 0.2309], ["N", "4e", 0.2601, 0.1421, 0.2629], ["N", "4e", 0.2786, 0.6637, 0.0373]], "relaxed_in": "r²SCAN+rVV10", "starting_structure": "a measured one from the Crystallography Open Database"}, "values": {"mean_charges_e": {"C": 0.38, "H": 0.13, "O": -0.57, "N": 0.17}, "charges_of_unlike_sites_e": {"C1": 0.45, "C2": 0.46, "C3": 0.03, "C4": 0.59, "O1": -0.65, "O2": -0.77, "O3": -0.43, "O4": -0.43, "N1": 0.9, "N2": -0.55}, "mean_basin_volumes_Å3": {"C": 9.1, "H": 5.8, "O": 14.9, "N": 9.9}}, "ground_state": {"method": "r²SCAN+rVV10", "program": "our DFT code", "energy_above_hull_meV_per_atom": 668, "magnetic_order": "none"}, "notes_on_the_results": {"notes": ["The basins leave out 2% of the cell, where the density is under 0.001 electrons per bohr³.", "The remaining notes are on the crystal's structure and ground state.", "Its volume ends 8% smaller and its cell's a ends 7% shorter than in the measured structure from which it began. The calculation leaves out thermal and zero-point expansion."]}, "run_times": {"this_property": ["Our DFT code, r²SCAN+rVV10 single point with Bader charges (52 atoms, 80 k-points): 35 s on 16 vCPUs (Intel Xeon)."]}}